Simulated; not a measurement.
{"formula": "KSb2", "space_group": "C2/m", "property": "phonon spectrum", "method": {"name": "harmonic phonons by finite displacements in r²SCAN+rVV10", "program": "The DFT code for the forces and phonopy 4.13 for the interpolation, with our own scripts for the force constants and sums", "known_error": "In our tests of r²SCAN on insulators without moments, the highest optical frequency at Γ, without any longitudinal shift, was typically 1.3% from the measured one (91 crystals) and the entropy at 298 K 1.2% (62), with nine in ten within about 6 and 4%, but one soft polar mode was 30% too low."}, "notes": ["The force constants are from frozen waves at 14 distinct wavevectors, on a superlattice that is at least 14 Å across.", "The LO–TO splitting is from Born charges and ε∞ found by perturbation theory with r²SCAN.", "The optical frequencies at Γ are without the shift of the longitudinal modes.", "The sums over the modes are given whether or not the crystal survives to each temperature, and leave out anharmonicity and thermal expansion.", "An instability between the calculated wavevectors could be missed, as could a weak one to a uniform strain.", "The Debye temperature is that of a Debye spectrum with the same mean frequency, and can lie far from the usual one, which rests on the sound waves.", "The dispersion's lines are in the reciprocal axes of the conventional cell, and run from Γ up to the wave that doubles the primitive cell. A point with * is interpolated, which is least sure for the lowest branches, and can make a real mode imaginary. At ζ = 0 the longitudinal modes have their shift for that direction.", "Wavevectors q are in the reciprocal axes of the conventional cell.", "The values leave out spin–orbit coupling."], "caution": "The crystal's structure or ground state is in some doubt; see the notes after the results.", "structure": {"cell": {"a": 14.058, "b": 4.257, "c": 7.056, "beta": 95}, "sites": [["K", "4i", 0.1325, 0, 0.1277], ["Sb", "4i", 0.1864, 0, 0.6307], ["Sb", "4i", 0.4471, 0, 0.3163]], "relaxed_in": "r²SCAN+rVV10", "starting_structure": "a calculated one from the Materials Project"}, "values": {"has_imaginary_modes": false, "highest_frequency_cm-1": 174, "optical_frequencies_at_gamma_cm-1": [38, 48, 49, 75, 78, 79, 86, 118, 125, 133, 136, 144, 160, 167, 170], "highest_longitudinal_frequency_at_gamma_cm-1": 172, "frequencies_at_zone_boundary_cm-1": {"q = (0, 0, 1/2)": [20, 22, 39, 41, 41, 62, 74, 82, 87, 100, 105, 125, 135, 136, 144, 158, 164, 174], "q = (1, 0, 0)": [31, 33, 43, 46, 49, 59, 66, 70, 87, 92, 97, 129, 138, 141, 143, 160, 161, 171], "q = (1, 0, 1/2)": [34, 41, 45, 47, 56, 67, 68, 71, 87, 98, 108, 122, 126, 137, 144, 160, 161, 171], "q = (1/2, 1/2, 0)": [38, 47, 53, 58, 67, 68, 76, 83, 98, 102, 114, 124, 129, 146, 146, 147, 149, 158], "q = (1/2, 1/2, 1/2)": [45, 48, 55, 66, 71, 79, 82, 88, 99, 109, 111, 112, 117, 140, 144, 149, 151, 158]}, "dispersion_cm-1": {"(ζ, 0, 0)": {"ζ = 0": [0, 0, 0, 41, 48, 49, 75, 78, 79, 96, 118, 125, 135, 136, 144, 160, 167, 170], "ζ = 1/4*": [8, 14, 15, 42, 49, 49, 74, 78, 78, 94, 117, 125, 136, 136, 144, 160, 166, 170], "ζ = 1/2": [16, 28, 28, 44, 50, 51, 71, 76, 80, 92, 111, 127, 137, 138, 144, 160, 164, 171], "ζ = 3/4*": [25, 34, 39, 43, 50, 56, 68, 72, 84, 90, 104, 128, 138, 140, 144, 160, 162, 171], "ζ = 1": [31, 33, 43, 46, 49, 59, 66, 70, 87, 92, 97, 129, 138, 141, 143, 160, 161, 171]}, "(0, ζ, 0)": {"ζ = 0": [0, 0, 0, 38, 48, 49, 78, 79, 81, 86, 118, 125, 133, 136, 147, 160, 167, 170], "ζ = 1/4*": [26, 41, 50, 57, 62, 68, 74, 80, 87, 88, 108, 128, 133, 143, 146, 150, 153, 159], "ζ = 1/2": [40, 46, 54, 59, 62, 71, 73, 88, 96, 103, 114, 126, 127, 145, 147, 148, 149, 157], "ζ = 3/4*": [29, 37, 38, 46, 59, 62, 77, 88, 89, 105, 107, 121, 133, 144, 147, 149, 154, 160], "ζ = 1": [31, 33, 43, 46, 49, 59, 66, 70, 87, 92, 97, 129, 138, 141, 143, 160, 161, 171]}, "(0, 0, ζ)": {"ζ = 0": [0, 0, 0, 44, 48, 49, 75, 78, 79, 87, 118, 125, 136, 144, 148, 160, 167, 172], "ζ = 1/8*": [7, 7, 17, 44, 47, 49, 75, 80, 80, 88, 118, 124, 136, 144, 147, 160, 166, 172], "ζ = 1/4*": [13, 14, 31, 43, 45, 52, 74, 81, 84, 91, 115, 123, 136, 143, 144, 159, 165, 173], "ζ = 3/8*": [18, 20, 38, 41, 42, 58, 74, 81, 87, 96, 110, 124, 135, 138, 144, 158, 164, 174], "ζ = 1/2": [20, 22, 39, 41, 41, 62, 74, 82, 87, 100, 105, 125, 135, 136, 144, 158, 164, 174]}}, "density_of_states": {"bin_width_cm-1": 10, "percent_of_modes": [0, 1, 2, 5, 10, 7, 8, 7, 8, 7, 6, 4, 6, 4, 13, 9, 4, 1]}, "mean_frequency_cm-1": 98, "mean_frequency_by_element_cm-1": {"K": 98, "Sb": 98}, "debye_temperature_of_the_mean_frequency_K": 188, "widest_gap_cm-1": 0, "zero_point_energy_meV_per_atom": 18.2, "vibrational_free_energy_meV_per_atom": {"50 K": 16, "100 K": 8, "200 K": -23, "298 K": -66, "600 K": -242, "1000 K": -536}, "vibrational_entropy_J_per_K_mol_atoms": {"50 K": 9.3, "100 K": 21.5, "200 K": 37.1, "298 K": 46.8, "600 K": 64.0, "1000 K": 76.7}, "isochoric_heat_capacity_J_per_K_mol_atoms": {"50 K": 13.8, "100 K": 20.8, "200 K": 23.8, "298 K": 24.4, "600 K": 24.8, "1000 K": 24.9}, "isochoric_specific_heat_at_298_K_J_per_g_K": 0.259, "mean_on_site_force_constant_N_per_m": {"K": 24, "Sb": 86}, "rms_displacement_along_one_axis_at_298_K_Å": {"K": 0.17, "Sb": 0.135}, "rms_displacement_along_one_axis_at_0_K_Å": {"K": 0.07, "Sb": 0.044}, "rms_displacement_by_axis_at_298_K_Å": {"K": {"a": 0.173, "b": 0.181, "c": 0.157}, "Sb": {"a": 0.139, "b": 0.121, "c": 0.143}}}, "ground_state": {"method": "r²SCAN+rVV10", "program": "dft", "energy_above_hull_meV_per_atom": 0, "magnetic_order": "none"}, "notes_on_the_results": {"notes": ["The zone's boundary is listed only where a wave doubles the cell. The softest mode there has 92% of its kinetic energy on Sb, and moves the atoms mostly along b. Sb moves furthest.", "The spectrum has no gap wider than 6 cm⁻¹.", "The remaining notes are on the crystal's structure and ground state.", "Only estimates put some other structures of this formula higher, so one may still be lower. They rest partly on a stored DFT result in the DFT code's r²SCAN, shifted by a fit to the scale of the DFT code's r²SCAN+rVV10, and partly on a structure that a learned potential relaxed, and DFT didn't.", "In r²SCAN+rVV10, a gap as narrow as this crystal's is often half the real one, or less."]}, "run_times": {"this_property": ["r²SCAN+rVV10 single point (6 atoms, 288 k-points): 21 s on 4 vCPUs (AMD EPYC).", "r²SCAN+rVV10 single point, 106 runs: from 10 s (6 atoms, 288 k-points) to 2.1 min (24 atoms, 72 k-points) on 16 vCPUs, summing to 95 min.", "r²SCAN DFPT permittivity and Born charges with their ground state (6 atoms, 120 k-points, 847-point k-mesh for the density and further k-points of its own for the field's response): 1.8 min on 16 vCPUs (AMD EPYC).", "phonopy, phonon spectrum and thermal properties from given force constants (6 atoms): 3 s on 4 vCPUs (AMD EPYC).", "phonopy, phonon density of states from given force constants (6 atoms): 2 s on 4 vCPUs (AMD EPYC).", "phonopy, phonon dispersion from given force constants (6 atoms): 2 s on 4 vCPUs (AMD EPYC).", "Together these used 26 vCPU-hours."]}}